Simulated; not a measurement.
{"formula": "Na2BaCuV2O8", "space_group": "C2/c", "property": "magnetic ground state among collinear orders", "method": {"name": "r²SCAN", "program": "dft", "known_error": "On insulators without a U in our tests, it told rightly whether a magnet has a net moment or is an antiferromagnet in 124 of 135, missed measured ordered moments by 0.4 μB on average, and gave an order to 9 of 22 that really have none. Its competing phases and elements may have used one too. Put on one zero, their energies agreed within 0.13 meV per atom in nine of ten, but about one magnetic run in fifty ended in another state."}, "notes": ["The moments are spins alone, and a site's is that within a sphere whose radius is about 0.4 of its atom's shortest bond.", "A label such as O1 counts that element's sites, in the structure's order."], "caution": "Some of these results are doubtful; see the notes after them.", "structure": {"cell": {"a": 9.352, "b": 5.712, "c": 13.994, "beta": 92.92}, "sites": [["Na", "8f", 0.1608, 0.4267, 0.0882], ["Ba", "4e", 0, 0.8837, 0.25], ["Cu", "4a", 0, 0, 0], ["V", "8f", 0.1776, 0.4194, 0.3716], ["O", "8f", 0.0555, 0.1953, 0.3944], ["O", "8f", 0.1277, 0.3279, 0.9229], ["O", "8f", 0.1514, 0.1453, 0.5839], ["O", "8f", 0.1821, 0.4685, 0.253]], "relaxed_in": "r²SCAN", "starting_structure": "a measured one from the Crystallography Open Database"}, "values": {"magnetic_order": "antiferromagnetic", "kind_of_order_is_decided_in_this_method": true, "net_moment_μB_per_formula_unit": 0.0, "site_moments_μB": {"Cu": [0.68, -0.68], "O1": [0.06, -0.06], "O3": [0.05, -0.05]}, "list_of_orders": [{"order": "spins opposed in half of the Cu–Cu pairs at 5.48 Å and half at 7.00 Å", "energy_meV_per_magnetic_atom": -1.2}, {"order": "the ground state's order (spins opposed in all of the Cu–Cu pairs at 5.48 Å and none at 7.00 Å)", "energy_meV_per_magnetic_atom": -1.2}, {"order": "spins opposed in all of the Cu–Cu pairs at 5.48 Å and half at 7.00 Å", "energy_meV_per_magnetic_atom": -1.2}, {"order": "spins opposed in all of the Cu–Cu pairs at 5.48 Å and all at 7.00 Å", "energy_meV_per_magnetic_atom": -1.2}, {"order": "parallel spins", "energy_meV_per_magnetic_atom": 0}]}, "ground_state": {"method": "r²SCAN", "program": "dft", "energy_above_hull_meV_per_atom": 1}, "notes_on_the_results": {"notes": ["By their coarse meshes of k-points, the list's energies can be several meV off.", "Spins are opposed in all of the Cu–Cu pairs at 5.48 Å and in none at 5.71 Å. The spins form alternating (100) layers, 4.7 Å apart.", "This is the lowest state found from 11 collinear starts. The list's distances and energies, per Cu, are from rougher runs with fewer k-points, on the structure relaxed from parallel spins. With the full k-points, and relaxed only where that promised a gain, this state lies 1.2 meV per Cu below parallel spins. Relaxing this order promised next to no gain, so its structure is the one to which the parallel start relaxed. The list leaves out further states, from −0.6 up.", "Without a U, the gap in r²SCAN of a compound with moments on an open d shell can be several times too narrow."]}}